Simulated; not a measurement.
{"property": "capture of carriers at a defect's level", "host": "bixbyite Y₂O₃", "formula": "Y2O3", "space_group": "Ia-3", "defect": "an interstitial O", "symbol": "O_i", "level": "(0/-1)", "method": "Every value is calculated by DFT, and not measured, in our plane-wave PAW DFT code. Each is under its method's name: the screened hybrid HSE06; DD-r²SCAN, which is r²SCAN with a share of 1/ε∞ = 0.267 of unscreened exact exchange; the middle-range hybrid HISS; or plain r²SCAN, whose gap is too narrow. The cell has 160 sites, on r²SCAN's lattice, with one mean-value k-point and smooth cutoffs centred on 510 eV (HSE06 and HISS) and 540 eV (DD-r²SCAN and r²SCAN). Each charge's start came from a search of many sites, shapes and spins in r²SCAN and HSE06, on an earlier build. HSE06 relaxed those starts. To find two states that a downhill path joins, one charge's structure is then given the other charge and relaxed. Each method relaxed both states at those spins, and followed each along the line through the minima, with closed shells kept unpolarised. Lower electronic states were searched for at both minima's structures, and not at the other points. The points take a looser SCF tolerance than the default, which moved a test's energy by under 0.2 meV. Where the carrier leaves its orbital on the defect, the difference of the two curves is extended as a straight line. Levels have Kumagai and Oba's correction (Phys. Rev. B 89, 195205), and count from that method's own band edges. The ions beyond the cell are added, as a second vibration that a point charge displaces, to the relaxation energies, Huang–Rhys factors, light, barriers and cross-sections. Cross-sections follow Alkauskas, Yan and Van de Walle (Phys. Rev. B 90, 075202), on each method's anharmonic curves. All take HSE06's electron–phonon coupling with the bands within 26 meV of the edge, uncorrected for the cell's charge, and a point charge's Sommerfeld factor at HSE06's harmonic mean mass. That analysis is by our own code. There is no spin–orbit coupling, dispersion term, vibrational entropy or narrowing of the gap by vibrations.", "lab_check": {"result": "This kind missed most of the marks that were set before it was compared with measurements. Only its levels passed. The figures are HSE06's, mostly for Si, Ge and GaN, and no gate oxide or silicon nitride was checked.", "levels": "Passed in HSE06 and DD-r²SCAN, and missed in the other two. 55 of 57 were found, and missed by 0.13 eV on average (10% of the gap), and by up to 0.67. DD-r²SCAN's missed by 0.13, HISS's by 0.18 and r²SCAN's by 0.28. Differences within a host missed by 0.14 eV, which is 90% of their mean size, though those over 0.2 eV had the right sign in 93% of pairs. The only three in oxides (Ga₂O₃ and ZnO) were all about 0.4 eV too shallow (34 to 71% of their depth). HSE06's gaps of GaN and AlN are 8% too narrow, and the other hybrids' 5 to 16% too wide. Oxides' gaps may be further off.", "relaxation_energies": "Missed. 20 were too large by 0.17 eV on average (53% of the measured mean), as an offset and not a factor, and the other hybrids' were larger still. In GaN about 0.07 eV of that comes from how the measured ones are defined. Changes within a host were good to 28%, and those over 0.1 eV had the right sign in 96% of pairs. Ten phonon energies were 37% too low, largely as they leave out the ions beyond the cell.", "light": "Missed. All 16 energies were too low, by 0.45 eV on average (17%; DD-r²SCAN's missed by 12% and HISS's by 11%) and by up to 1.3 in ZnO, though changes over 0.2 eV within a host all had the right sign. Ten widths in GaN were within 11% on average, but their order was unreliable.", "cross_sections": "Missed badly. 30 of 44 got a value. The 16 that release under three times their relaxation energy were off by a median factor of 10, and by up to 10⁵. The other 14 were off by a median factor of about 6,000, and by up to 10¹⁰ or more, nearly all too low, as were all 7 at attractive centres.", "barriers": "Missed. The cross-sections' own had a value for only 11, which missed by 0.02 eV on average, or as much as their size. Of the 16 classical barriers on the curves, 8 were under 0.1 eV, and the rest were 0.12 to 2.3 eV. So a high barrier or a small cross-section here doesn't show that the real capture is slow."}, "known_error": "A random sample, of 69 levels of 25 defects, was repeated in HSE06 in a cell about twice as large, at one k-point. In gaps over 2 eV the levels moved by 0.3% of the gap on average, the relaxation energies by 1.5% of their mean and the barriers by 5% of theirs. In narrower gaps those were 1.3%, 7% and 27%, the last mostly in a few cases. Cross-sections typically moved under twofold, but at worst by over 10⁵ (in Ge). By the later, fuller set of those repeats, about one in nine distances between the minima, and one in seven Huang–Rhys factors, moved by 10% or more. Searching 26 crossings in all coordinates changed their barriers by about 20% of their mean, and lowered 5 by over 0.1 eV. In a small cell, VASP's HSE06 repeated 172 sums of the two relaxation energies to 0.3% of their mean in the wider gaps, and to 0.5% in the narrower. In one more it ended in another electronic state, and was 55% higher. A barrier that rests on an extended curve is rough. Searching 61 defects again, with three times the random moves, found a lower state at 7 of their 183 stable charges (4%).", "definitions": "Q is the mass-weighted distance along the straight line from the higher charge's minimum (x = 0) to the lower's (x = 1). A charge's relaxation energy is its energy at the other's structure above its own minimum. Its phonon energy is from the cell's curvature along Q about that minimum, and its Huang–Rhys factor counts the phonons in its relaxation. A barrier on the curves is the least classical energy at which the two states meet, with the carrier at its band's edge. Tunnelling or a crossing off the line can make a real activation energy far lower, and a repulsive centre's field adds to it. Marcus's is (released − λ)²/4λ, for the mean relaxation energy λ, where the two are within twofold. A capture is inverted if it releases more than the final charge's relaxation energy. Light's energies are vertical ones, between the level and that band's edge. They're given where they lie in the gap and both charges keep the carrier on the defect, and don't show that it glows. A width is at half height, for a Gaussian. It takes one vibration along the line for all those in the cell, and so is narrower than they would give wherever soft and stiff ones both take part. A cross-section is for direct capture by many phonons alone, into one final structure, and is the coefficient over √(3kT/m), with the density-of-states mass. It leaves out capture through excited or hydrogen-like states, other vibrations, Auger capture and light, so a real one can be far larger. The carrier is taken to be in its band, though many oxides trap holes by themselves. A host's atom between the sites, with an empty site beside it, has sometimes just swung aside by about 1 Å, with its bonds whole. A small v is a vacancy.", "notes_with_values_in_HSE06_unless_they_name_another_method": ["In this host HSE06 traps a hole with no defect, about 0.13 eV from its band's edge. So a defect binds one only by as much as its level is deeper than that.", "Some of these results are doubtful; see the notes after them."], "band_gap_eV": {"HSE06": 5.66, "DD-r²SCAN": 6.82, "HISS": 6.42, "r²SCAN": 4.67}, "level_above_valence_band_eV": {"HSE06": 5.26, "DD-r²SCAN": 6.01, "HISS": 5.97, "r²SCAN": 4.47}, "distance_between_the_minima_u½Å": {"HSE06": 2.92, "DD-r²SCAN": 3.01, "HISS": 2.94, "r²SCAN": 2.73}, "longest_move_of_an_atom_Å": {"HSE06": 0.15, "DD-r²SCAN": 0.18, "HISS": 0.16, "r²SCAN": 0.13}, "part_of_each_relaxation_energy_from_ions_beyond_the_cell_eV": 0.29, "states": [{"charge": 0, "net_spin_μB": 0, "structure_in_HSE06": "One O lies 0.98 Å from a 4-fold site of O, with 1 O at 1.44 Å and 3 Y at 2.21 to 2.42 Å. Of the host's other atoms, these have drawn apart: Y–O from 2.28 to 2.98 Å.", "relaxation_energy_eV": {"HSE06": 1.34, "DD-r²SCAN": 1.41, "HISS": 1.42, "r²SCAN": 1.25}, "phonon_energy_meV": {"HSE06": 32, "DD-r²SCAN": 32, "HISS": 33, "r²SCAN": 33}, "Huang_Rhys_factor": {"HSE06": 37.0, "DD-r²SCAN": 39.0, "HISS": 38.0, "r²SCAN": 33.0}}, {"charge": -1, "net_spin_μB": 1, "structure_in_HSE06": "One O lies 0.85 Å from a 4-fold site of O, with 1 O at 1.45 Å and 3 Y at 2.21 to 2.39 Å. Of the host's other atoms, these have drawn apart: Y–O from 2.28 to 3.12 Å.", "relaxation_is_a_rough_one_from_an_extended_curve_in": "HSE06, DD-r²SCAN, HISS and r²SCAN", "relaxation_energy_eV": {"HSE06": 1.12, "DD-r²SCAN": 1.29, "HISS": 1.24, "r²SCAN": 1.08}, "phonon_energy_meV": {"HSE06": 32, "DD-r²SCAN": 33, "HISS": 34, "r²SCAN": 32}, "Huang_Rhys_factor": {"HSE06": 30.0, "DD-r²SCAN": 34.0, "HISS": 32.0, "r²SCAN": 29.0}}], "electron_capture": {"reaction": "O_i(0) + e⁻ → O_i(-1)", "centre": "neutral", "energy_released_eV": {"HSE06": 0.4, "DD-r²SCAN": 0.81, "HISS": 0.45, "r²SCAN": 0.2}, "barrier_rests_on_an_extended_curve_in": "DD-r²SCAN and r²SCAN", "barrier_on_the_curves_eV": {"DD-r²SCAN": 0.05}, "Marcus's_barrier_eV": {"HSE06": 0.14, "DD-r²SCAN": 0.05, "HISS": 0.15, "r²SCAN": 0.2}, "absorbed_light_that_frees_the_carrier_eV": {"HSE06": 1.74, "DD-r²SCAN": 2.22, "HISS": 1.87, "r²SCAN": 1.45}, "direct_multiphonon_cross_section_at_300_K_cm²": {"HSE06": 4.9e-16, "DD-r²SCAN": 2e-14, "HISS": 3.8e-16, "r²SCAN": 6.9e-17}, "its_range_among_the_hybrids_in_decades": 1.7, "in_HSE06": {"coupling_eV_per_u½Å": 0.087, "coupling_taken_at": "O_i(-1)", "Sommerfeld_factor_at_300_K": 1.0, "coefficient_at_300_K_cm³_per_s": 8e-09, "cross_section_cm²": {"150 K": 5.1e-17, "450 K": 1.5e-15}, "its_activation_energy_near_300_K_eV": 0.08}}, "hole_capture": {"reaction": "O_i(-1) + h⁺ → O_i(0)", "centre": "attractive", "energy_released_eV": {"HSE06": 5.26, "DD-r²SCAN": 6.01, "HISS": 5.97, "r²SCAN": 4.47}, "barrier_on_the_curves_eV": {"HSE06": "over 2.5", "DD-r²SCAN": "over 2.5", "HISS": "over 2.5"}, "Marcus's_barrier_eV": {"HSE06": "over 2.5", "DD-r²SCAN": "over 2.5", "HISS": "over 2.5", "r²SCAN": 2.34}, "emitted_light_eV": {"HSE06": 3.92, "DD-r²SCAN": 4.6, "HISS": 4.55, "r²SCAN": 3.22}, "its_width_at_0_K_eV": {"HSE06": 0.55, "DD-r²SCAN": 0.56, "HISS": 0.57, "r²SCAN": 0.55}, "doubts_on_the_cross_section": "In HSE06 the capture releases over three times its relaxation energy, where one vibration gives far too little, and other routes usually take over. An attractive centre often captures much faster through its hydrogen-like states.", "direct_multiphonon_cross_section_at_300_K_cm²": {"HSE06": "under 1e-24", "DD-r²SCAN": "under 1e-24", "HISS": "under 1e-24", "r²SCAN": "under 1e-24"}, "in_HSE06": {"coupling_eV_per_u½Å": 0.01, "coupling_taken_at": "O_i(-1)", "Sommerfeld_factor_at_300_K": 20.0}}, "agreement_between_methods": {"the_level_lies": {"in the gap's upper half": "HSE06, DD-r²SCAN, HISS and r²SCAN"}, "the_lower_barrier_on_the_curves_is": {"the electron's": "HSE06, DD-r²SCAN, HISS and r²SCAN"}, "the_electron's_capture_is": {"not inverted": "HSE06, DD-r²SCAN, HISS and r²SCAN"}, "the_hole's_capture_is": {"inverted": "HSE06, DD-r²SCAN, HISS and r²SCAN"}, "range_of_λ_among_the_hybrids_as_percent_of_its_mean": 9}, "atoms_in_HSE06": {"orbital_that_takes_the_carrier": "By Löwdin's projections at x = 0.5 and one k-point, which can make like atoms differ, it has 23% on Y4 (mostly d), 18% on Y7 (mostly d), 16% on Y8 (mostly d) and 14% on Y6 (mostly d), and 30% on the half of the atoms that is furthest from the defect.", "bonds_and_near_distances_that_change_most_Å_from_0_to_-1": ["Y2–O2 2.979 → 3.121", "O9–Y8 2.262 → 2.371", "Y6–O10 2.262 → 2.363", "Y4–O7 2.355 → 2.440", "Y4–O2 2.215 → 2.300", "Y5–O8 2.301 → 2.225"], "columns": "atom | place at x = 0, in Å from the defect's middle | move to x = 1, in Å | moments at x = 0 and 1, in μB | Bader charges likewise", "nearest_atoms": ["O1 | 0.00 0.00 0.00 | -0.08 -0.07 0.09 | 0.00 0.00 | -0.74 -0.78", "O2 | -0.91 -0.24 1.10 | -0.11 0.05 0.09 | 0.00 0.01 | -0.82 -0.79", "Y1 | -1.69 1.38 -0.33 | 0.00 0.00 0.00 | 0.00 0.00 | 2.23 2.22", "Y2 | 1.16 -1.87 -0.29 | 0.00 0.00 0.01 | 0.00 0.00 | 2.24 2.24", "Y3 | 0.98 0.91 2.01 | -0.03 -0.02 0.01 | 0.00 0.00 | 2.25 2.25", "O3 | 2.13 -0.29 -1.67 | -0.01 0.00 0.01 | 0.00 0.00 | -1.47 -1.48", "O4 | -0.01 2.17 -1.72 | 0.00 -0.01 0.00 | 0.00 0.00 | -1.47 -1.48", "O5 | 2.40 -0.73 1.26 | 0.00 0.00 0.00 | 0.00 0.00 | -1.49 -1.49", "O6 | -0.37 2.58 1.21 | 0.00 0.01 0.00 | 0.00 0.00 | -1.48 -1.49", "Y4 | -1.34 -1.86 2.54 | -0.07 -0.09 0.07 | 0.00 0.23 | 2.23 1.86", "O7 | -0.01 -0.29 3.69 | 0.01 -0.01 0.02 | 0.00 0.00 | -1.49 -1.49", "O8 | -2.90 -2.82 1.26 | 0.01 0.05 -0.12 | 0.00 0.03 | -1.49 -1.50", "Y5 | -4.25 -1.73 -0.24 | 0.00 0.01 -0.02 | 0.00 0.01 | 2.25 2.24", "Y6 | -4.29 -4.41 2.04 | 0.08 0.06 0.05 | 0.00 0.16 | 2.23 2.17", "O9 | -0.01 5.05 -4.19 | 0.00 0.01 -0.01 | 0.00 0.00 | -1.49 -1.49", "Y7 | -4.29 -1.74 5.06 | 0.08 -0.08 -0.08 | 0.00 0.16 | 2.24 2.17", "O10 | -5.66 -6.01 1.22 | 0.01 0.01 0.01 | 0.00 0.00 | -1.49 -1.49", "Y8 | -1.63 5.84 -5.56 | -0.07 0.06 -0.08 | 0.00 0.17 | 2.23 2.15"]}, "curves_in_HSE06": {"columns": "x | Q in u½Å | the cell's energy in eV above its own minimum, of O_i(0) | of O_i(-1). Brackets mark a point that the curve leaves out, as one charge's electrons are changing their state there or before it, and a dash one that wasn't obtained.", "points": ["-1.58 | -4.61 | 2.602 | (3.207)", "-1.16 | -3.38 | 1.401 | (2.039)", "-0.76 | -2.22 | 0.600 | (1.265)", "-0.37 | -1.07 | 0.140 | (0.823)", "0.00 | 0.00 | 0.000 | (0.673)", "0.25 | 0.73 | 0.065 | 0.505", "0.50 | 1.46 | 0.261 | 0.248", "0.75 | 2.19 | 0.589 | 0.065", "1.00 | 2.92 | 1.049 | 0.000", "1.37 | 4.00 | 1.976 | 0.151", "1.73 | 5.06 | 3.173 | 0.608", "2.11 | 6.15 | 4.688 | 1.406", "2.49 | 7.27 | 6.571 | 2.605"]}, "host_crystal": {"primitive_cell_Å": ["5.3045 5.3045 5.3045", "5.3045 -5.3045 -5.3045", "-5.3045 5.3045 -5.3045"], "supercell_matrix": [[-1, 1, 0], [0, -1, 1], [1, 2, 1]], "nearest_image_Å": 15, "means_over_directions_in_r²SCAN": {"optical_permittivity": 3.75, "static_permittivity": 12.8, "mean_longitudinal_optical_phonon_meV": 74}, "masses_of_one_band_and_valley_in_HSE06": {"electron": {"density_of_states": 0.52, "harmonic_mean": 0.52}, "hole": {"density_of_states": 2.9, "harmonic_mean": 2.5}}}, "notes_on_the_results": {"notes_with_values_in_HSE06_unless_they_name_another_method": ["This O_i(-1) lies 2.82 eV above the lowest that was found at that charge, and so is metastable. The level between the two charges' lowest states is at 2.45 eV from the valence band's edge.", "O_i(-1) is never the lowest charge (a negative U), by at least 0.40 eV: 0 and -2 are equal at 2.05 eV from the valence band's edge.", "The carrier lies on a few of the host's atoms, with much of it far from the defect. So this is probably the host's own polaron, held at most by the defect's charge and strain."]}, "run_times": ["HSE06 relaxation and search for lower electronic states in our DFT code, 4 runs (161 atoms): 30 to 38 s each on one H100.", "HSE06 in our DFT code: both charges' relaxations, the points of both curves, and the searches for lower electronic states (161 atoms): 215 s on one H100.", "HSE06 relaxation of the perfect supercell, and band edges in the primitive cell, in our DFT code (160 atoms): 20 s on one H200.", "HSE06 electron–phonon couplings with the band edges in our DFT code (161 atoms): 218 s on one H100.", "DD-r²SCAN in our DFT code: both charges' relaxations, the points of both curves, and the searches for lower electronic states (161 atoms): 354 s on one H100.", "DD-r²SCAN relaxation of the perfect supercell, and band edges in the primitive cell, in our DFT code (160 atoms): 20 s on one H200.", "HISS in our DFT code: both charges' relaxations, the points of both curves, and the searches for lower electronic states (161 atoms): 266 s on one H100.", "HISS relaxation of the perfect supercell, and band edges in the primitive cell, in our DFT code (160 atoms): 37 s on one H200.", "r²SCAN in our DFT code: both charges' relaxations, the points of both curves, and the searches for lower electronic states (161 atoms): 1,714 s on 32 vCPUs (AMD EPYC 9755).", "r²SCAN relaxation of the perfect supercell, and band edges in the primitive cell, in our DFT code (160 atoms): 18 s on 32 vCPUs (AMD EPYC)."]}